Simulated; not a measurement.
{"formula": "FrY(BH4)4", "space_group": "I4_1/a", "property": "refractive index and optical absorption", "method": {"name": "r²SCAN by independent particles, moved to HSE06's gap, without excitons, local fields, phonons or spin–orbit coupling", "program": "dft", "known_error": "In our tests on 54 crystals with direct gaps over 1.2 eV, it missed the refractive index measured below the gap by 3% on average, while Abbe numbers were about a quarter too high, and absorption near the edge was often only half the measured."}, "notes": ["The onsets share the error of HSE06's gap. In our tests on 19 crystals other than halides to which it gave over 6 eV, HSE06 missed the measured gap, mostly an edge of absorption, by 0.65 eV on average, and was usually too narrow.", "Coordinates of k are in the reciprocal axes of the conventional cell.", "The remaining notes are on the crystal's structure and ground state.", "Nearly all the compounds of Fr from which the hull is built are copies of like elements' compounds, so a missing competing phase is likelier than usual.", "The gap in r²SCAN is typically 20 to 30% too narrow, by our tests."], "structure": {"origin_choice": 2, "cell": {"a": 7.598, "c": 19.006}, "sites": [["Fr", "4a", 0, 0.25, 0.125], ["Y", "4b", 0, 0.25, 0.625], ["B", "16f", 0.1091, -0.0015, 0.6954], ["H", "16f", 0.0458, 0.4681, 0.7091], ["H", "16f", 0.1156, 0.4678, 0.3684], ["H", "16f", 0.1159, 0.4446, 0.5444], ["H", "16f", 0.1277, 0.0849, 0.9792]], "relaxed_in": "r²SCAN", "starting_structure": "a guess, made by putting other elements into another crystal's structure, with its cell estimated from like compounds, by learned potentials and a fit to DFT's volumes"}, "values": {"refractive_index_at_long_wavelengths": 1.57, "electronic_permittivity": 2.46, "refractive_index_at_589_nm": 1.59, "refractive_index_at_589_nm_by_polarisation": {"across c": 1.59, "along c": 1.58}, "birefringence_at_long_wavelengths": 0.008, "birefringence_at_589_nm": 0.008, "abbe_number": 45, "onset_of_direct_absorption_at_1_per_μm_eV": 7.46, "onset_above_band_gap_eV": 0.02, "onset_of_direct_absorption_at_10_per_μm_eV": 7.56, "direct_absorption_at_589_nm_per_μm": 0, "efficiency_of_an_ideal_solar_cell_0.5_μm_thick_by_direct_absorption_percent": 0.0}, "ground_state": {"method": "r²SCAN", "program": "dft", "energy_above_hull_meV_per_atom": 0, "magnetic_order": "none"}, "notes_on_the_results": {"notes": ["Every transition is moved up by 0.84 eV, which makes the least direct gap 7.46 eV, as in HSE06. That is also its band gap, to within 0.02 eV.", "The transition across r²SCAN's least direct gap, at the zone-boundary point k = (0, 0, 1), is weak: its Kane energy 2|p|²/m is 0.51 eV, as a mean over polarisations (0.00 across c and 1.5 along c). Several states lie at each end, and the Kane energy is summed over those at one end. The first transition at that point whose mean Kane energy is 1 eV or more lies 0.17 eV higher. But absorption is strong just above that gap, so the transition across the least direct gap doesn't describe the edge.", "The polarisations' onsets lie close together: their spread, from where one reaches 1 per μm to where all do, is 0.05 eV.", "Up to 14 eV, the mean ε₂, smoothed by 0.1 eV, has peaks of 5.7 at 8.2 eV, 2.8 at 10.4 eV and 2.7 at 12.1 eV."]}, "run_times": {"this_property": ["HSE06 single point with band energies (44 atoms, 9 k-points, bands at 5 k-points): 26 s on 16 vCPUs (Intel Xeon).", "r²SCAN single point with independent-particle optics (44 atoms, 32 k-points, 148 empty bands, k·p interpolation between the k-points): 9.7 min on 4 vCPUs (Intel Xeon).", "r²SCAN single point with independent-particle optics (44 atoms, 32 k-points, 1 k-point for the optics, 102 empty bands): 12 s on 16 vCPUs (AMD EPYC).", "Together these used 49 vCPU-minutes."]}}